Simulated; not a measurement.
{"formula": "Cu3Ga3Te4Se2", "space_group": "C2", "property": "point defect", "of": {"defect": "Si on Ga's site", "site": ["Ga", "4c", 0.1246, 0.9961, 0.865]}, "method": {"name": "HSE06 supercell at one k-point, with the atoms held where r²SCAN+rVV10 left them after a search in PBEsol, and corrected for its size", "program": "VASP 6.6.1, with our DFT code for the band gap and the permittivities, and pydefect 0.10.1 for the correction", "known_error": "Twenty donors' levels were 0.13 eV from measured ones on average, but the eight deeper than 0.1 eV were 0.3 off and the worst 1.2."}, "notes": ["Charges from +1 to −1 were calculated, in a supercell of 96 atoms whose images lie 11.7 Å apart. There, at one mean-value k-point, away from Γ, VASP relaxed 13 defect structures with PBEsol, and then, with r²SCAN+rVV10, the best at each charge that the defect held. A relaxation stops, often at its first step in the second functional, once it is predicted to gain under 4 meV more in the first or 8 meV in the second, and that gain is counted. One that runs out of steps may have up to 50 meV left. The size correction (after Kumagai and Oba) uses a static permittivity of 12.6 to 13.5 by axis. Of three sites it is on the one that is lowest at a charge of +1, by 0.01 and 0.01 eV in PBEsol. Its other charges were started only there, and on another site its levels may differ.", "Only the nearest neighbours are listed, so longer bonds may be left out.", "The remaining notes are on the crystal's structure and ground state.", "r²SCAN+rVV10 puts Cu's and Ag's filled d levels too high, so such a compound's gap is typically 0.6 to 1.1 eV too narrow, and can close.", "With spin–orbit coupling a gap in r²SCAN+rVV10 is usually too narrow, so it needn't be nearer the real one than the gap without."], "caution": "The crystal's structure or ground state is in some doubt; see the notes after the results.", "values": {"host_band_gap_eV": 1.31, "stable_charges": [1, 0], "transition_levels": [{"charges": "+1/0", "above_valence_band_eV": 1.26, "below_conduction_band_eV": 0.05}]}, "structure": {"cell": {"a": 35.382, "b": 5.875, "c": 5.86, "beta": 99.27}, "sites": [["Cu", "4c", 0.0363, 0, 0.2854], ["Cu", "4c", 0.1253, 0.5145, 0.3844], ["Cu", "4c", 0.2057, 0.5201, 0.9399], ["Ga", "4c", 0.0385, 0.498, 0.7887], ["Ga", "4c", 0.1246, 0.9961, 0.865], ["Ga", "4c", 0.2066, 0.9907, 0.4686], ["Te", "4c", 0.0812, 0.2501, 0.5629], ["Te", "4c", 0.0811, 0.7529, 0.0913], ["Te", "4c", 0.1663, 0.2633, 0.1652], ["Te", "4c", 0.2499, 0.2538, 0.7637], ["Se", "2a", 0, 0.2501, 0], ["Se", "2b", 0, 0.7478, 0.5], ["Se", "4c", 0.1649, 0.7494, 0.6637]], "relaxed_in": "r²SCAN+rVV10", "starting_structure": "a calculated one from the Materials Project"}, "ground_state": {"method": "r²SCAN+rVV10", "program": "our DFT code", "energy_above_hull_meV_per_atom": 17, "magnetic_order": "none"}, "notes_on_the_results": {"notes": ["VASP then ran HSE06 on three of the defect's structures and on the perfect cell, with the atoms held. Those are the states that were stable in r²SCAN or might become so, and the hybrid hasn't tested any other charge. The valence-band top is the perfect cell's highest level, moved by r²SCAN's step from its k-point to the true top, and the gap of 1.3 eV is HSE06's by our DFT code. These values leave out spin–orbit coupling, which narrows the ground state's gap by 0.13 eV.", "As the Fermi level rises through the gap, the defect's charge goes from +1 to 0. (+1/0) lies 1.26 eV above the valence-band top and 0.05 eV below the conduction-band bottom. No negative state was found to be stable in the gap (though the crossing (0/−1) lies only 0.04 eV inside the conduction band).", "Counting from the valence-band top, the study from r²SCAN+rVV10's energies, in the same gap, has (+1/0) at 1.18 eV.", "At a charge of +1, it has 1 Se at 2.37 Å and 3 Te at 2.55 Å, where Ga had 1 Se at 2.46 Å and 3 Te at 2.62 Å. At a charge of 0, with one unpaired electron and 72% of the atoms' spin on one Si, one Se and three Te, it has 1 Se at 2.50 Å and 3 Te at 2.63 Å, where Ga had 1 Se at 2.46 Å and 3 Te at 2.62 Å.", "The remaining notes are on the crystal's structure and ground state.", "The ground state's band edges weren't searched for again with spin–orbit coupling, so its gap with that may be too wide."]}, "run_times": {"this_property": ["Our DFT code, r²SCAN single point (24 atoms, 20 k-points): 29 s on 4 vCPUs (AMD EPYC 9R45).", "Our DFT code, r²SCAN single point (24 atoms, 80 k-points): 26 s on 16 vCPUs (AMD EPYC).", "Our DFT code, r²SCAN single point with band energies, 3 runs (24 atoms): from 54 s (35 k-points, bands at 4 k-points) to 5.1 min (42 k-points, bands at 62 k-points) on 4 vCPUs (Intel Xeon), summing to 7.1 min.", "Our DFT code, HSE06 single point with band energies (24 atoms, 25 k-points, bands at 1 k-point): 7.7 min on 32 vCPUs (Intel Xeon).", "Our DFT code, r²SCAN DFPT Γ-point phonons, permittivity and Born charges with their ground state (24 atoms, 80 k-points, further k-points of its own for the field's response): 12 min on 16 vCPUs (AMD EPYC).", "pydefect, finite-size charge corrections, 15 runs: 2 to 3 s each on 4 vCPUs (Intel Xeon), summing to 38 s.", "Its runs, timed or not, include those on the perfect crystal, and the semilocal search for the defect's structures."]}}